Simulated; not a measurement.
{"formula": "CsSCN", "space_group": "Pnma", "property": "a first look at the mean thermal expansion and, from orthorhombic up, each axis's", "method": {"name": "quasi-harmonic phonons in a learned potential, starting from the crystal as relaxed in r²SCAN+rVV10", "program": "the learned potential PET-OMAD", "settings": {"potential": "PET-OMAD"}, "run_in": "PET-OMAD", "in_general": "The potential, not DFT, relaxes the crystal, whose phonons are calculated with it pulled and pushed. Grüneisen's relation gives the expansion, at the volume of 0 K. A potential's phonons can change erratically with strain. Which axis expands most is often wrong. The potential gives the forces and stresses. Our own scripts relax the crystal and take its compliance and force constants by finite differences, phonopy interpolates those, and the scripts sum over the modes.", "caveats": ["In our test PET-OMAD ranked the axes rightly for only 11 of 22 crystals. It leaves out electrons, spins, defects, melting and other changes of phase, and any anharmonicity beyond the modes' shift with strain."]}, "caution": "Some of these results are doubtful; see the notes after them.", "values": {"mean_linear_thermal_expansion_at_300_K_by_a_learned_potential_in_10⁻⁶/K": null, "mean_linear_thermal_expansion_from_300_to_1000_K_by_a_learned_potential_in_10⁻⁶/K": null, "mean_Grüneisen_parameter_at_300_K_by_a_learned_potential": null, "thermal_pressure_coefficient_at_300_K_by_a_learned_potential_in_MPa/K": null, "Reuss_bulk_modulus_at_300_K_by_a_learned_potential_in_GPa": null, "heat_capacity_at_constant_pressure_at_300_K_by_a_learned_potential_in_J/(K·mol_of_atoms)": null, "thermal_expansion_along_a_at_300_K_by_a_learned_potential_in_10⁻⁶/K": null, "thermal_expansion_along_b_at_300_K_by_a_learned_potential_in_10⁻⁶/K": null, "thermal_expansion_along_c_at_300_K_by_a_learned_potential_in_10⁻⁶/K": null}, "structure": {"cell": {"a": 7.885, "b": 6.186, "c": 8.346}, "sites": [["Cs", "4c", 0.1768, 0.25, 0.1094], ["C", "4c", 0.1697, 0.25, 0.5605], ["N", "4c", 0.2845, 0.25, 0.4698], ["S", "4c", 0.0153, 0.25, 0.6906]], "relaxed_in": "r²SCAN+rVV10", "starting_structure": "a calculated one from the Materials Project"}, "notes_on_the_results": {"notes": ["Thermal expansion, quasi-harmonic to first order, in the learned potential PET-OMAD, which learned PBEsol. The potential itself relaxed the crystal, to 25.70 Å³ per atom, and every value here is for that structure, which DFT didn't relax. The expansion isn't settled, since some modes change so steeply with strain that the approximation fails by 300 K, as it does near a soft mode or in a very anharmonic crystal. Taken at face value it gives a mean linear coefficient of 57.7 × 10⁻⁶/K. The numbers that follow may be far off, and aren't counted as results. The phonons are on a dense mesh, with the crystal pulled and pushed a little. The axes are those of its cell in Pnma, with a = 7.95, b = 6.25 and c = 8.28 Å. The values along them are very unsure: the length of our pulls alone can part two equivalent directions by 10 × 10⁻⁶/K, as it did when hcp Zr was treated as orthorhombic. In our test PET-OMAD ranked the axes rightly for only 11 of 22 crystals. It leaves out electrons, spins, defects, melting and other changes of phase, and any anharmonicity beyond the modes' shift with strain.", "At 300 K the mean linear coefficient is 57.7 × 10⁻⁶/K: 13.4 along a, 76.4 along b and 83.4 along c. The mean coefficient is 52.0 at 100 K and 56.6 at 200 K. By 400 K its length along an axis has changed by over 1.7%, beyond which this first-order theory isn't trusted. At face value, and if the crystal stays solid, it gives an average of 58.5 from 300 to 1000 K, which isn't counted as a result. The modes and the stiffness are kept as at 0 K, so a real crystal's coefficient usually rises further when hot.", "At 300 K the coefficient is the mean Grüneisen parameter, 1.41, times the heat capacity, 1.27 J/(K cm³), over three times the bulk modulus, 10.4 GPa by Reuss's bound, all at the volume that zero-point motion gives at 0 K. The first two multiply to the thermal pressure coefficient, by which the pressure rises at fixed volume: 1.80 MPa/K.", "The lowest third of the modes, at 45 cm⁻¹ on average and with 62% of their kinetic energy on Cs, have a Grüneisen parameter of 1.58, and add 26.7 × 10⁻⁶/K to the mean coefficient. For the middle third (101 cm⁻¹, 41% on N) those are 1.83 and 30.6, and for the highest (941 cm⁻¹, 57% on C) 0.06 and 0.4.", "If the cell were held, the thermal pressure would grow by 1.62 along a, 1.67 along b and 2.44 along c, in MPa/K. The compliances that turn that into strain, at the volume of 0 K, are S₁₁ = 103.7, S₂₂ = 66.8, S₃₃ = 65.1, S₁₂ = −22.9, S₁₃ = −47.5 and S₂₃ = 0.69 per TPa.", "Zero-point motion changes the static crystal's volume by +1.07%, and warming to 300 K by a further +4.47%. The bulk modulus, 11.8 GPa in the static crystal, changes far more steeply with that than a crystal's usually does. So the 4.1 GPa that it comes to when warm isn't counted as a result, and the coefficients, which are divided by it, are less sure. The heat capacity at 300 K is 19.9 J/(K·mol of atoms) at constant volume, and 21.4 at constant pressure."]}, "run_times": {"this_calculation": ["The learned potential PET-OMAD, relaxation (16 atoms): 15 s on 4 vCPUs (Intel Xeon).", "The learned potential PET-OMAD, relaxation, and quasi-harmonic phonons in supercells (16-atom unit cell): 2.4 min on 4 vCPUs (Intel Xeon).", "Together these used 11 vCPU-minutes."]}}